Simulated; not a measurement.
{"title": "SiH₂(g) + H* → SiH₃*, at a surface Sn atom next to Ge on H-covered Ge(001)-2×1", "sort": "insertion in a surface bond", "process": "epitaxy on Ge from the vapour, or its doping, pretreatment or contamination", "equation": "SiH₂(g) + H* → SiH₃*", "surface": "H-covered Ge(001)-2×1: rows of dimers, eight to a cell. Each dangling bond bears H. The site is the two atoms of one dimer (Sn and Ge), which each bear H. The step takes place at the first of those two atoms. In the equation, * marks a group on the surface.", "molecules": ["silylene"], "series": [{"series": "insertion in a surface bond, as the site's atoms change (reaction: SiH₂(g) + H* → SiH₃*; crystal: Ge; face: (001)-2×1; cover of the other sites: H)", "what_changes": "the site's atoms", "here": "at a surface Sn atom next to Ge"}, {"series": "insertion in a surface bond, as the reaction changes (crystal: Ge; face: (001)-2×1; cover of the other sites: H; at a surface Sn atom next to Ge)", "what_changes": "the reaction", "here": "SiH₂(g) + H* → SiH₃*"}], "method": {"slab": "The slab has 7 atomic layers, and was built at the bulk's r²SCAN+rVV10 lattice constants. Its lowest two layers are held, as is the underside's ending of H. The top's reconstruction and cover were chosen, and weren't tested against others. For this record DFT relaxed all but the 64 held atoms of the slab's 160 (SnGe₁₁₁H₄₈), in a periodic cell of 16.00 by 16.00 Å at 90° (2.56 nm²) that is 27.5 Å high.", "dft": "Plane-wave PAW DFT in our DFT code, with a cutoff of 510 eV (around which the plane waves fade out), the single k-point (0.25, 0.25), Gaussian smearing of 0.02 eV and a dipole correction. Each gas is one molecule in a box, at the same cutoff. Structures were converged on r²SCAN+rVV10's own forces, to 0.03 eV/Å unless a doubt says otherwise, by our optimiser, in which a learned potential only chooses the next point. Each energy is then a single point with a search for lower electronic states, magnetic ones included. The values in HSE06-D3(BJ), rev-vdW-DF2, RPBE and ωB97M-V are such single points on r²SCAN+rVV10's structures, and not those methods' own minima or saddles. RPBE has no dispersion term, so can put a state that dispersion binds, as it does a large adsorbed molecule, far too high.", "search": "Paths were searched with the potential PET-MAD (PET-MAD-S 1.6, learned from r²SCAN without spin), with D3(BJ) added. From 1 choice of reacting atoms it relaxed 80 poses with the bonds half made, tried to climb from 16 of them to saddles, and drove the bonds from 10 other starts, and found 10 paths, repeats included. One of the lowest paths was then tried in DFT. A lower path, or another reaction altogether, may exist. Any barrier between the gas and the path's start wasn't searched for in DFT.", "clusters": "A value “on a cluster” is the slab's in ωB97M-V, plus the named method's less ωB97M-V's on H12Ge3SiSn, which is cut from each structure around the reacting atoms, with H on its 8 cut bonds. A gas is its own cluster. Those runs are our DFT code's, all-electron and scalar-relativistic, with the functionals in x2c-TZVPPall with added diffuse functions, and with no counterpoise correction. CCSD(T) is on restricted Hartree–Fock orbitals, with a frozen core and frozen natural orbitals, in x2c-TZVPPall, and MP2 adds the step to x2c-QZVPPall with diffuse functions, without extrapolating. Whatever the cluster leaves out, such as most of a molecule's binding by dispersion, stays the hybrid's. As a test of the cut, the change from r²SCAN+rVV10 to ωB97M-V in the reaction energy differs by 0.02 eV between cluster and slab, or 1% of that value.", "zero_point_terms": "They are harmonic, from the vibrations of 9 atoms at and around the reacting bonds, with all the others held. Each is for r²SCAN+rVV10's own states, and needn't suit a method whose value is between others."}, "known_errors": ["This sort of step hasn't been checked against measurements. Where 17 of our saddles' energies from the gas were set against experiments, mostly for small molecules on silicon and metals, r²SCAN+rVV10 was off by 0.38 eV on average (70% of their mean size), and too low in 16. On the same structures the error was 0.30 eV (55%) in rev-vdW-DF2, 0.28 eV (51%) in RPBE.", "In 94 random steps of this kind, a second search with two to four times the tries found a path more than 0.1 eV lower, or one with no barrier, in 6, where barriers averaged 1.0 eV. Six slower ones hadn't ended, and neither search can find a mechanism that wasn't among its routes.", "On our structures, mostly of non-metals, VASP's single points repeated 133 of r²SCAN+rVV10's barriers to 0.008 eV on average (1% of their mean size), and 159 reaction energies to 0.012 eV (1%). A finer k-mesh moved such values by under 0.01 eV on average (under 1%), and by 0.17 eV at most.", "Energies are electronic ones, extrapolated to no smearing, with no zero-point, thermal or entropy terms and no spin–orbit coupling. They hold for this slab and coverage, and the slab's size wasn't varied for this case."], "doubts": ["Some of these results are doubtful; see the notes after them."], "reacting_bonds": {"site_and_mechanism": "the Si atom enters the Sn–H bond", "bonds_to_form": ["Si161–Sn11", "Si161–H159"], "bonds_to_break": ["Sn11–H159"]}, "outcome": "No barrier was found along this path. DFT followed it downhill to the reacted state. It starts 0.09 eV below the reactants apart, with the gas's nearest atom 3.1 Å from one of the surface's.", "values": [{"quantity": "barrier from the path's start to its end", "definition": "No saddle was found, in r²SCAN+rVV10. The other methods didn't test that.", "eV": {"r²SCAN+rVV10": 0.0}}, {"quantity": "reaction energy", "definition": "The energy of the path's end less that of the reactants apart. It's negative where the step releases energy. The product is the minimum in which this path ends, and may not be the lowest.", "eV": {"r²SCAN+rVV10": -3.15, "CCSD(T) on a cluster": -2.91, "HSE06-D3(BJ)": -3.19, "rev-vdW-DF2": -2.92, "RPBE": -2.71, "ωB97M-V": -2.85}, "agreement": "The slab's 4 methods with dispersion agree on the sign, and span 0.34 eV, or 11% of r²SCAN+rVV10's value. RPBE, without dispersion, has the same sign as r²SCAN+rVV10.", "zero_point_term_to_add_eV": {"r²SCAN+rVV10": 0.18}}], "states": {"about": "All of these are r²SCAN+rVV10's, unless a key names another method. An atom's number is its place in the cell, and a bonded neighbour is any atom within about 1.3 times the sum of the covalent radii, which at a saddle can be a mere contact. Energies count from the surface before the step, with any arriving gas far away. Stiff vibrations are the harmonic ones above 1300 cm⁻¹, of the atoms around the reacting bonds alone. Bader's charges are left out where their basins were doubtful, and on a slab with covalent bonds between like atoms, where their signs can mislead. Löwdin's are on another scale, and are too positive by the electrons that their orbitals miss, as their mean shows. A slab's gap and edges are those of the whole thin slab at its k-points, surface states and underside included, so they aren't the material's own. Those points omit Γ, so they can overstate even the slab's gap, and serve only to compare states. Where a molecule has no bound empty level, its LUMO is a state of its box. The dipole is the whole cell's, and is positive where its positive end is on top.", "in_order": [{"state": "the surface before the step", "is": "a minimum", "lengths_Å": {"Sn11–H159": 1.72}, "stiff_vibrations_per_cm": [1851, 2051], "bonded_neighbours_Å": {"Sn11": "H159 1.72, Ge23 2.61, Ge27 2.61, Ge12 2.67", "H159": "Sn11 1.72"}, "loewdin_charges_e": {"Sn11": 0.34, "H159": -0.07, "mean of all atoms": 0.03}, "gap_eV": {"r²SCAN+rVV10": 1.78, "HSE06-D3(BJ)": 2.17}, "band_edges_from_the_vacuum_eV": {"r²SCAN+rVV10": {"highest_filled": -5.12, "lowest_empty": -3.34}, "HSE06-D3(BJ)": {"highest_filled": -5.29, "lowest_empty": -3.12}}, "dipole_e_Å": 0.19}, {"state": "the arriving gas", "is": "a molecule of SiH₂", "stiff_vibrations_per_cm": [2040, 2044], "bonded_neighbours_Å": {"Si161": "H163 1.52, H162 1.52"}, "loewdin_charges_e": {"Si161": 0.29, "mean of all atoms": 0.05}, "homo_lumo_gap_eV": {"r²SCAN+rVV10": 2.58, "HSE06-D3(BJ)": 3.01}}, {"state": "the path's start", "is": "no minimum, but the point from which DFT's free relaxation began, as the potential's search placed it", "energy_eV": -0.09, "lengths_Å": {"Si161–Sn11": 4.58, "Si161–H159": 3.14, "Sn11–H159": 1.73}}, {"state": "the path's end", "is": "a minimum", "energy_eV": -3.15, "lengths_Å": {"Si161–Sn11": 2.58, "Si161–H159": 1.48, "Sn11–H159": 3.38}, "stiff_vibrations_per_cm": [2048, 2207, 2220, 2223], "bonded_neighbours_Å": {"Sn11": "Si161 2.58, Ge27 2.62, Ge23 2.62, Ge12 2.67", "H159": "Si161 1.48", "Si161": "H163 1.48, H162 1.48, H159 1.48, Sn11 2.58"}, "loewdin_charges_e": {"Sn11": 0.21, "H159": -0.06, "Si161": 0.37, "mean of all atoms": 0.03}, "gap_eV": {"r²SCAN+rVV10": 1.78, "HSE06-D3(BJ)": 2.17}, "dipole_e_Å": 0.24}]}, "structures": {"about": "Positions in Å of the reacting groups and the atoms that hold them, with the vacuum along +z. The slab is periodic in its plane, so two bonded atoms may be printed a cell apart. The minima and saddles are r²SCAN+rVV10's.", "the path's start": "Sn11 8.75 8.02 15.56; Ge12 11.41 8.01 15.39; Ge23 8.09 5.94 14.10; Ge27 8.10 10.07 14.07; H159 8.24 8.10 17.21; Si161 9.49 8.78 20.02; H162 9.47 10.10 20.78; H163 8.06 8.48 20.44", "the path's end": "Sn11 8.71 8.00 15.57; Ge12 11.38 8.00 15.39; Ge23 8.09 5.95 14.07; Ge27 8.09 10.06 14.07; H159 7.35 9.33 18.36; Si161 7.72 7.96 17.94; H162 8.70 7.40 18.91; H163 6.50 7.11 17.94"}, "notes_on_the_results": {"doubts": ["The single point of the arriving gas has a force of 0.24 eV/Å, where the run that made its structure had 0.01."]}, "run_times": ["relaxations with the learned potential PET-MAD and D3(BJ) (160 atoms): 27 s on 8 vCPUs (AMD EPYC).", "search for the step's paths with the learned potential PET-MAD and D3(BJ) (163 atoms): 993 s on 16 vCPUs (Intel Xeon).", "r²SCAN+rVV10 relaxation in our DFT code, with the learned potential PET-MAD choosing the steps (160 atoms): 201 s on 16 vCPUs (Intel Xeon 6975P-C).", "r²SCAN+rVV10 single point in our DFT code, with a search for lower electronic states, 3 runs (160 to 163 atoms): 228 to 5,603 s each on 16 vCPUs (AMD EPYC, Intel Xeon).", "r²SCAN+rVV10 relaxation of a molecule in our DFT code, with the learned potential PET-MAD choosing the steps (3 atoms): 16 s on 8 vCPUs (AMD EPYC).", "r²SCAN+rVV10 single point of a molecule in our DFT code, with a search for lower electronic states (3 atoms): 55 s on 8 vCPUs (AMD EPYC).", "r²SCAN+rVV10 search for saddles and their ends in our DFT code, with the learned potential PET-MAD choosing the steps (163 atoms): 1,164 s on 16 vCPUs (AMD EPYC).", "rev-vdW-DF2 single point of a molecule in our DFT code, with a search for lower electronic states (3 atoms): 14 s on 8 vCPUs (AMD EPYC).", "RPBE single point of a molecule in our DFT code, with a search for lower electronic states (3 atoms): 8 s on 8 vCPUs (AMD EPYC).", "HSE06-D3(BJ) single point of a molecule in our DFT code, with a search for lower electronic states (3 atoms): 20 s on 8 vCPUs (AMD EPYC).", "ωB97M-V single point of a molecule in our DFT code, with a search for lower electronic states (3 atoms): 45 s on 8 vCPUs (AMD EPYC).", "rev-vdW-DF2 single point in our DFT code, with a search for lower electronic states, 2 runs (160 to 163 atoms): 206 to 245 s each on 16 vCPUs (AMD EPYC).", "RPBE single point in our DFT code, with a search for lower electronic states, 2 runs (160 to 163 atoms): 208 to 249 s each on 16 vCPUs (AMD EPYC, Intel Xeon).", "a run of our DFT code that needed more memory, 2 runs (160 atoms): 667 to 1,033 s each on 16 vCPUs (AMD EPYC, Intel Xeon).", "HSE06-D3(BJ) single point in our DFT code, with a search for lower electronic states (160 atoms): 2,155 s on 32 vCPUs (Intel Xeon).", "ωB97M-V single point in our DFT code, with a search for lower electronic states (160 atoms): 3,157 s on 32 vCPUs (AMD EPYC).", "HSE06-D3(BJ) single point in our DFT code, with a search for lower electronic states (163 atoms): 41 s on one H100.", "ωB97M-V single point in our DFT code, with a search for lower electronic states (163 atoms): 122 s on one H100.", "r²SCAN+rVV10 force constants by finite differences in our DFT code, 2 runs (160 to 163 atoms): 1,401 to 2,399 s each on 16 vCPUs (Intel Xeon).", "r²SCAN+rVV10 force constants by finite differences in our DFT code (3 atoms): 43 s on 8 vCPUs (AMD EPYC).", "single points of a molecule or a capped cluster in HSE06-D3(BJ), ωB97M-V, r²SCAN+rVV10, in a triple-zeta basis, in our DFT code, 3 runs (3 to 17 atoms): 4 to 46 s each on 8 vCPUs (AMD EPYC, Intel Xeon).", "CCSD(T) of a molecule or a capped cluster in a triple-zeta basis, with MP2 in a quadruple-zeta one, in our DFT code, 2 runs (14 to 17 atoms): 44 to 66 s each on 16 vCPUs (AMD EPYC, Intel Xeon).", "CCSD(T) of a molecule or a capped cluster in a triple-zeta basis, with MP2 in a quadruple-zeta one, in our DFT code (3 atoms): 5 s on 8 vCPUs (AMD EPYC)."]}